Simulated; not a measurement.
{"formula": "Tl4NpS4", "space_group": "C2/m", "property": "magnetic ground state among collinear orders", "method": {"name": "r²SCAN+rVV10", "program": "dft", "known_error": "On compounds of Ce, Yb and the actinides in our tests, it told rightly whether a magnet has a net moment or is an antiferromagnet in 29 of 41, and gave moments to 30 of 43 that have no magnetic order."}, "notes": ["The moments are spins alone, and a site's is that within a sphere whose radius is about 0.4 of its atom's shortest bond.", "A label such as S1 counts that element's sites, in the structure's order.", "The values with spin–orbit coupling rest on a further run, with no atom moved and the spins started along c. All the others leave it out. A small change in an actinide's spin doesn't show that the coupling matters little.", "A partly filled 5f shell has several states in r²SCAN, and a calculation can end in one that is up to 0.1 eV per atom above the lowest, with another gap and another ranking of the magnetic orders.", "The moments on neptunium are the spins alone, without the orbital moment, which opposes the spin and is usually as large or larger. The real moments on neptunium, and their order, may be quite different, or they may vanish.", "r²SCAN puts the filled 5f levels of neptunium too high and the empty ones too low, so the real gap may be much wider than r²SCAN's."], "caution": "Some of these results are doubtful; see the notes after them.", "values": {"magnetic_order": "ferromagnetic", "kind_of_order_is_decided_in_this_method": false, "net_moment_μB_per_formula_unit": 3.0, "magnetisation_T": 0.14, "site_moments_μB": {"Np": 2.94, "S1": -0.04, "S2": -0.05}, "with_spin_orbit": {"sizes_of_spin_moments_μB": {"Np": 2.78}, "net_spin_moment_μB_per_formula_unit": 2.87}, "without_it_on_the_same_k_points": {"sizes_of_spin_moments_μB": {"Np": 2.94}, "net_spin_moment_μB_per_formula_unit": 3.0}, "list_of_orders": [{"order": "parallel spins", "energy_meV_per_magnetic_atom": 0}, {"order": "spins opposed in none of the Np–Np pairs at 4.07 Å, none at 7.21 Å and all at 9.18 Å", "energy_meV_per_magnetic_atom": 0.3}, {"order": "spins opposed in none of the Np–Np pairs at 4.07 Å, all at 7.21 Å and none at 9.18 Å", "energy_meV_per_magnetic_atom": 0.5}, {"order": "spins opposed in none of the Np–Np pairs at 4.07 Å, all at 7.21 Å and all at 9.18 Å", "energy_meV_per_magnetic_atom": 1.1}, {"order": "spins opposed in all of the Np–Np pairs at 4.07 Å, half at 7.21 Å and half at 9.18 Å", "energy_meV_per_magnetic_atom": 6.1}]}, "structure": {"cell": {"a": 13.829, "b": 4.074, "c": 10.367, "beta": 121.58}, "sites": [["Tl", "4i", 0.19, 0, 0.7629], ["Tl", "4i", 0.4181, 0, 0.6013], ["Np", "2a", 0, 0, 0], ["S", "4i", 0.1694, 0, 0.2889], ["S", "4i", 0.396, 0, 0.0574]], "relaxed_in": "r²SCAN+rVV10", "starting_structure": "a calculated one from the Alexandria database"}, "ground_state": {"method": "r²SCAN+rVV10", "program": "dft", "energy_above_hull_meV_per_atom": 0}, "notes_on_the_results": {"notes": ["By their coarse meshes of k-points, the list's energies can be several meV off.", "The magnetic order is undecided, since the lowest states are too close to rank with confidence. One of them has opposed spins and no net moment, and the values are for another.", "This is the lowest state found from seven collinear starts. The list's distances and energies, per Np, are from rougher runs with fewer k-points, on the structure relaxed from parallel spins. With the full k-points, and relaxed only where that promised a gain, the best other state lies 0.3 meV per Np higher. The gap depends on the order: in r²SCAN+rVV10 and on the same k-points, another state, with opposed spins and no net moment, has a gap that is 0.05 eV wider. In the rougher runs, an opposed order at +3.1 meV per Np has a gap in r²SCAN+rVV10 that is 0.20 eV wider than parallel spins'. The list leaves out further states, from +3.1 up."]}}